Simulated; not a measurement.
{"formula": "Bi14WO24", "space_group": "P1", "property": "electronic permittivity and Born charges", "method": {"name": "HSE06 perturbation theory, with the ions held, on the structure from r²SCAN", "program": "dft", "known_error": "In our tests of HSE06 on 19 crystals without moments, the electronic permittivity was typically 2% from the measured one, and at worst 35% too low."}, "notes": ["The indices and the reflectance, at normal incidence, hold well below the gap and above the vibrations, and the polarisability is by Clausius and Mossotti's relation. A single permittivity is a mean over directions, and the single index and the reflectance follow from the mean electronic permittivity. The principal indices are listed lowest first, and the birefringence is their spread.", "Tensors have x along a and y in the plane of a and b, and a Born tensor is that of the atom at its site's listed position, with a row for each direction of the field. An element's sites are numbered in the structure's order.", "The structure's stability wasn't tested in HSE06.", "The values leave out spin–orbit coupling.", "The remaining notes are on the crystal's structure and ground state.", "With spin–orbit coupling a gap in r²SCAN is usually too narrow, so it needn't be nearer the real one than the gap without."], "caution": "The crystal's structure or ground state is in some doubt; see the notes after the results.", "values": {"electronic_permittivity": 4.86, "refractive_index": 2.21, "principal_refractive_indices": [2.197, 2.201, 2.218], "birefringence": 0.021, "reflectance_below_the_gap": 0.141, "electronic_polarisability_Å3_per_formula_unit": 89.6, "electronic_permittivity_tensor": [[4.85, 0, -0.01], [0, 4.83, -0.02], [-0.01, -0.02, 4.91]], "born_charges_e": [{"site": "Bi1", "mean": 3.81, "tensor": [[3.15, 0.25, -0.05], [0.54, 3.77, 0.01], [0.01, -0.07, 4.5]]}, {"site": "Bi2", "mean": 4.13, "tensor": [[3.47, 0.19, -0.79], [0.14, 4.54, -0.16], [-1.04, -0.65, 4.38]]}, {"site": "Bi3", "mean": 3.89, "tensor": [[3.64, 0.25, -1.08], [0.23, 4.31, -0.29], [-0.97, -0.6, 3.7]]}, {"site": "Bi4", "mean": 4.2, "tensor": [[3.84, 0.14, 0.06], [0.14, 4.12, -0.21], [-0.06, -0.04, 4.63]]}, {"site": "Bi5", "mean": 4.42, "tensor": [[4.41, -0.33, -0.19], [0.29, 4.38, -0.12], [-0.1, -0.11, 4.48]]}, {"site": "Bi6", "mean": 3.92, "tensor": [[4.45, -0.23, -0.32], [-0.29, 3.7, 0.99], [-0.66, 0.88, 3.59]]}, {"site": "Bi7", "mean": 4.22, "tensor": [[4.32, -0.07, 0.18], [0.35, 3.74, 0.06], [0.1, -0.04, 4.58]]}, {"site": "Bi8", "mean": 3.9, "tensor": [[3.28, 0.12, 1.11], [0.04, 4.58, 0.38], [1.14, 0.63, 3.83]]}, {"site": "Bi9", "mean": 4.01, "tensor": [[4.38, -0.22, 0.25], [-0.32, 3.75, -1.06], [0.54, -0.92, 3.89]]}, {"site": "Bi10", "mean": 4.0, "tensor": [[4.5, 0.08, 0.37], [0.11, 3.56, -1.09], [0.79, -1.11, 3.93]]}, {"site": "Bi11", "mean": 4.04, "tensor": [[3.87, 0.33, 0.96], [0.2, 4.49, 0.22], [0.82, 0.52, 3.76]]}, {"site": "Bi12", "mean": 3.79, "tensor": [[3.62, -0.62, 0], [-0.62, 3.16, -0.04], [0.11, 0.03, 4.58]]}, {"site": "Bi13", "mean": 3.93, "tensor": [[4.5, -0.2, -0.23], [-0.31, 3.19, 0.91], [-0.54, 1.12, 4.11]]}, {"site": "Bi14", "mean": 4.25, "tensor": [[4.25, -0.29, -0.16], [0.3, 4.24, 0.04], [-0.15, 0.08, 4.25]]}, {"site": "W", "mean": 4.45, "tensor": [[4.42, 0.22, -0.13], [-0.33, 4.35, -0.05], [-0.02, -0.07, 4.58]]}, {"site": "O1", "mean": -2.71, "tensor": [[-2.32, 0.27, -0.25], [0.04, -2.71, 0.18], [-0.2, 0.25, -3.1]]}, {"site": "O2", "mean": -2.63, "tensor": [[-2.38, 0.18, -0.16], [0.11, -2.77, 0.84], [0.02, 1.02, -2.75]]}, {"site": "O3", "mean": -2.61, "tensor": [[-2.35, 0.19, -0.17], [0.06, -2.69, 0.86], [0.1, 1.03, -2.8]]}, {"site": "O4", "mean": -2.59, "tensor": [[-2.27, 0.45, -0.26], [-0.04, -2.55, 0.07], [-0.18, 0.22, -2.96]]}, {"site": "O5", "mean": -2.66, "tensor": [[-2.61, -0.03, 0.06], [-0.4, -2.37, 0.3], [0.26, 0.23, -3.0]]}, {"site": "O6", "mean": -2.66, "tensor": [[-3.11, 1.01, 0.05], [1.36, -2.6, -0.01], [-0.01, 0.06, -2.28]]}, {"site": "O7", "mean": -2.69, "tensor": [[-2.85, -0.06, -0.85], [-0.11, -2.43, -0.11], [-0.98, 0.09, -2.79]]}, {"site": "O8", "mean": -2.62, "tensor": [[-2.33, 0.43, 0.22], [-0.06, -2.59, -0.2], [0.07, -0.29, -2.95]]}, {"site": "O9", "mean": -2.73, "tensor": [[-2.76, 0.04, -0.01], [-0.42, -2.4, -0.2], [-0.21, -0.23, -3.04]]}, {"site": "O10", "mean": -2.56, "tensor": [[-2.77, 0.03, 0.77], [0, -2.24, 0.25], [1.02, 0.11, -2.67]]}, {"site": "O11", "mean": -2.09, "tensor": [[-2.74, 1.22, 0.62], [1.58, -2.01, -0.63], [0.67, -0.55, -1.51]]}, {"site": "O12", "mean": -2.59, "tensor": [[-2.48, -1.34, -0.03], [-1.06, -3.08, 0], [-0.03, -0.01, -2.21]]}, {"site": "O13", "mean": -2.16, "tensor": [[-1.49, -0.12, 0.21], [0.08, -1.49, 0.12], [0.01, 0.1, -3.49]]}, {"site": "O14", "mean": -2.58, "tensor": [[-2.28, -0.03, 0.24], [-0.09, -2.83, -0.77], [0.02, -0.96, -2.63]]}, {"site": "O15", "mean": -2.62, "tensor": [[-2.22, -0.11, 0.35], [-0.1, -2.98, -0.8], [0.16, -0.97, -2.67]]}, {"site": "O16", "mean": -2.14, "tensor": [[-1.29, -0.91, 0.05], [-0.66, -3.64, 0.78], [0.06, 0.77, -1.49]]}, {"site": "O17", "mean": -2.66, "tensor": [[-2.58, -1.35, -0.13], [-1.0, -3.11, 0.1], [-0.16, 0.04, -2.29]]}, {"site": "O18", "mean": -2.0, "tensor": [[-3.08, -0.79, -1.06], [-0.52, -1.26, -0.32], [-0.88, -0.3, -1.65]]}, {"site": "O19", "mean": -2.62, "tensor": [[-2.8, -0.04, 0.83], [-0.05, -2.27, 0.19], [1.01, 0.02, -2.8]]}, {"site": "O20", "mean": -2.58, "tensor": [[-2.59, -0.02, -0.17], [-0.32, -2.26, -0.23], [-0.22, -0.13, -2.89]]}, {"site": "O21", "mean": -2.64, "tensor": [[-2.37, 0.29, 0.3], [0.11, -2.64, -0.1], [0.22, -0.23, -2.91]]}, {"site": "O22", "mean": -2.58, "tensor": [[-2.82, 0.02, -0.85], [-0.04, -2.26, -0.29], [-0.98, -0.07, -2.67]]}, {"site": "O23", "mean": -2.59, "tensor": [[-3.07, 1.06, 0.01], [1.33, -2.48, 0.05], [0.05, 0.02, -2.21]]}, {"site": "O24", "mean": -2.61, "tensor": [[-2.54, -0.03, 0.23], [-0.28, -2.27, 0.31], [0.21, 0.12, -3.03]]}]}, "structure": {"cell": {"a": 8.773, "b": 8.8, "c": 10.597, "alpha": 114.23, "beta": 114.21, "gamma": 89.84}, "sites": [["Bi", "1a", 0, 0, 0], ["Bi", "1a", 0.0245, 0.4951, 0.3381], ["Bi", "1a", 0.0817, 0.9403, 0.6553], ["Bi", "1a", 0.1195, 0.4359, 0.0056], ["Bi", "1a", 0.2098, 0.872, 0.3162], ["Bi", "1a", 0.2791, 0.3493, 0.6588], ["Bi", "1a", 0.3452, 0.7786, 0.0061], ["Bi", "1a", 0.4249, 0.2823, 0.3375], ["Bi", "1a", 0.4896, 0.7442, 0.6555], ["Bi", "1a", 0.6183, 0.6896, 0.3416], ["Bi", "1a", 0.6874, 0.1558, 0.6603], ["Bi", "1a", 0.7745, 0.6607, -0.0007], ["Bi", "1a", 0.8266, 0.0866, 0.3356], ["Bi", "1a", 0.9086, 0.5609, 0.6925], ["W", "1a", 0.54, 0.1918, 0.9698], ["O", "1a", 0.0141, 0.6211, 0.1609], ["O", "1a", 0.0412, 0.033, 0.4832], ["O", "1a", 0.0638, 0.403, 0.5131], ["O", "1a", 0.1016, 0.8205, 0.8466], ["O", "1a", 0.1576, 0.518, 0.846], ["O", "1a", 0.1776, 0.3402, 0.244], ["O", "1a", 0.2252, 0.7109, 0.4849], ["O", "1a", 0.2555, 0.9786, 0.1557], ["O", "1a", 0.3127, 0.6776, 0.1627], ["O", "1a", 0.3793, 0.222, 0.4908], ["O", "1a", 0.4244, 0.3452, 0.0391], ["O", "1a", 0.4349, 0.5921, 0.7539], ["O", "1a", 0.4428, 0.0998, 0.7641], ["O", "1a", 0.5566, 0.8886, 0.494], ["O", "1a", 0.5527, 0.5485, 0.5], ["O", "1a", 0.5371, 0.0273, 0.0267], ["O", "1a", 0.6703, 0.8464, 0.245], ["O", "1a", 0.7538, 0.2874, 0.0369], ["O", "1a", 0.7362, 0.2216, 0.5088], ["O", "1a", 0.7988, 0.7623, 0.8463], ["O", "1a", 0.8593, 0.4635, 0.8468], ["O", "1a", 0.8854, 0.7263, 0.5078], ["O", "1a", 0.9345, 0.0957, 0.7559], ["O", "1a", 0.9517, 0.9145, 0.154]], "relaxed_in": "r²SCAN", "starting_structure": "a calculated one from the Materials Project"}, "ground_state": {"method": "r²SCAN", "program": "dft", "energy_above_hull_meV_per_atom": 5, "magnetic_order": "none"}, "notes_on_the_results": {"notes": ["The remaining notes are on the crystal's structure and ground state.", "The crystal's relaxation moved far from the starting structure.", "Learned potentials relaxed some other structures of this formula and put them higher, and DFT didn't calculate them, so one may still be lower.", "The ground state's band edges weren't searched for again with spin–orbit coupling, so its gap with that may be too wide.", "Without spin–orbit coupling, a wide gap in r²SCAN of an oxide of Bi is typically within about 10% of the measured edge of absorption."]}, "run_times": {"this_property": ["HSE06 single point (39 atoms, 8 k-points): 2.2 min on 16 vCPUs (Intel Xeon).", "HSE06 DFPT permittivity and Born charges with their ground state (39 atoms, 8 k-points, further k-points of its own for the field's response): 7.8 min on 32 vCPUs (Intel Xeon).", "Together these used 4.8 vCPU-hours."]}}